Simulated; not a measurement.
{"formula": "Ir4SnBi12", "space_group": "Im-3", "property": "Bader charges", "method": {"name": "r²SCAN+rVV10, with Bader's analysis of the density", "program": "our DFT code", "known_error": "In our tests on over 100 crystals, our DFT code's and VASP's mean charges of an element differed by 0.01 e in the median, and by about 0.3 e at most, in perchlorates, where our DFT code's match a calculation with all the electrons."}, "notes": ["A Bader charge is not an oxidation state: in a salt it's usually smaller, and in an alloy it also counts how the atoms share the space.", "Our own script averages the atoms' charges, and gives any maximum of the density on a bond between two like atoms of a non-metal or metalloid to those atoms.", "Electrons between the atoms, as in an electride, count as an atom's unless the density has a maximum there.", "The values leave out spin–orbit coupling."], "values": {"mean_charges_e": {"Ir": -0.8, "Sn": 0.22, "Bi": 0.25}, "mean_basin_volumes_Å3": {"Ir": 23.0, "Sn": 29.4, "Bi": 28.3}}, "structure": {"cell": {"a": 9.731}, "sites": [["Ir", "8c", 0.25, 0.25, 0.25], ["Sn", "2a", 0, 0, 0], ["Bi", "24g", 0, 0.1562, 0.3329]], "relaxed_in": "r²SCAN+rVV10", "starting_structure": "a calculated one from the Alexandria database"}, "ground_state": {"method": "r²SCAN+rVV10", "program": "our DFT code", "energy_above_hull_meV_per_atom": 57, "magnetic_order": "none"}, "run_times": {"this_property": ["Our DFT code, r²SCAN+rVV10 single point with Bader charges (17 atoms, 6×6×6 k-mesh): 25 s on 16 vCPUs (Intel Xeon)."]}}